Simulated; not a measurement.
{"formula": "ScZn3P3", "space_group": "P6_3/mmc", "property": "large polarons", "method": {"name": "r²SCAN, by Fröhlich's model and Feynman's solution of it, from the band masses, the Born charges and the vibrations at Γ", "program": "dft", "known_error": "In our tests on six simple semiconductors and halides, the electrons' coupling lay within 20% of the value that follows from measurements in five (listed by Devreese, arXiv:cond-mat/0004497) and was half of it in CuCl (whose measured phonon we took from memory), and holes, edges of d or f bands and compounds of Pb, Bi or Po weren't tested."}, "caution": "Some of these results are doubtful; see the notes after them.", "structure": {"cell": {"a": 3.906, "c": 19.37}, "sites": [["Sc", "2a", 0, 0, 0], ["Zn", "2c", "1/3", "2/3", 0.25], ["Zn", "4f", "1/3", "2/3", 0.6263], ["P", "2d", "1/3", "2/3", 0.75], ["P", "4f", "1/3", "2/3", 0.079]], "relaxed_in": "r²SCAN", "starting_structure": "a guess, made by putting other elements into another crystal's structure, and relaxing or resizing it with learned potentials"}, "values": {"electron_frohlich_coupling": null, "electron_polaron_binding_meV": null, "electron_polaron_mass_m_e": null, "hole_frohlich_coupling": null, "hole_polaron_binding_meV": null, "hole_polaron_mass_m_e": null, "mean_longitudinal_polar_phonon_meV": null}, "ground_state": {"method": "r²SCAN", "program": "dft", "energy_above_hull_meV_per_atom": 16, "magnetic_order": "none"}, "notes_on_the_results": {"notes": ["A vibration at Γ is too near zero to tell whether the crystal would distort. It lies at 17i cm⁻¹, and its kinetic energy is 87% Zn and 11% P. The model can't be solved with that vibration. ε∞, which doesn't depend on the vibrations, is 13.80.", "The remaining notes are on the crystal's structure and ground state.", "In r²SCAN, a gap as narrow as this crystal's is often half the real one, or less."]}, "run_times": {"this_property": ["r²SCAN DFPT Γ-point phonons, permittivity and Born charges with their ground state (14 atoms, 200 k-points, further k-points of its own for the field's response): 83 s on 16 vCPUs (AMD EPYC).", "r²SCAN DFPT Γ-point phonons with their ground state (14 atoms, 675 k-points): 2.0 min on 16 vCPUs (AMD EPYC).", "r²SCAN single point with band energies, 2 runs (14 atoms, 128 k-points): 21 s (bands at 42 k-points) and 24 s (bands at 49 k-points) on 4 vCPUs (Intel Xeon).", "Together these used 57 vCPU-minutes."]}}